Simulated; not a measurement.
{"formula": "C20H20Br2CuN4O4", "space_group": "P-1", "property": "electric field gradients and quadrupole couplings", "method": {"name": "r²SCAN+rVV10", "program": "dft", "known_error": "In our tests on 74 crystals, none a known magnet or with a U, 83 quadrupole couplings lay typically 10% from the measured ones, but small ones can be far off, and in four salts with nearly degenerate d orbitals Fe's Mössbauer splittings were mostly 1.6 to 3 times too large."}, "notes": ["The gradients are for atoms at rest. Vzz is the tensor's principal value of largest size. A coupling is the size of eQVzz/h, for the isotope's tabulated quadrupole moment Q (Stone, IAEA, INDC(NDS)-0833, 2021). A site's number counts its element's sites in the structure's order.", "The gradients are those of the magnetic state, whose order, uneven filling of the orbitals or slight distortion can give a site a gradient or an asymmetry that the structure's symmetry forbids. Where it makes a site's atoms differ, the largest is given. An NQR line leaves out the hyperfine field of that order, which would split it.", "Our tests had no ²H, and no ¹⁴N in a molecule. Where water or a CH₃, NH₃ or NH₄ group turns, a measured coupling is an average, and can be far smaller.", "The remaining notes are on the crystal's structure and ground state.", "r²SCAN binds monovalent Cu in oxides too weakly against divalent Cu and the metal, by about 0.1 eV for each Cu atom in our test against measurement. So it makes Cu₂O unstable against CuO and Cu, though the real one is stable. r²SCAN binds monovalent Cu in halides too weakly against divalent Cu and the metal, by 0.3 to 0.5 eV for each Cu atom in our tests against measurement. So it makes the real CuCl, CuBr and CuI unstable, and halides with less Cu too stable.", "Without a U, the gap in r²SCAN+rVV10 of a compound with moments on an open d shell can be several times too narrow.", "r²SCAN+rVV10 can choose the wrong magnetic order, or give one to a crystal that really has none."], "structure": {"cell": {"a": 7.719, "b": 8.276, "c": 9.03, "alpha": 68.16, "beta": 85.8, "gamma": 72.21}, "sites": [["N", "2i", 0.1141, 0.6644, 0.5339], ["N", "2i", 0.2338, 0.4771, 0.7705], ["H", "2i", 0.025, 0.7291, 0.7409], ["H", "2i", 0.07, 0.2162, 0.6629], ["H", "2i", 0.0972, 0.0925, 0.5349], ["H", "2i", 0.087, 0.9043, 0.333], ["H", "2i", 0.1971, 0.4987, 0.9927], ["H", "2i", 0.2288, 0.5679, 0.2587], ["H", "2i", 0.4012, 0.338, 0.9774], ["H", "2i", 0.4019, 0.9411, 0.4354], ["H", "2i", 0.4602, 0.2668, 0.2975], ["H", "2i", 0.4904, 0.8645, 0.1965], ["Cu", "1a", 0, 0, 0], ["C", "2i", 0.0019, 0.8252, 0.4092], ["C", "2i", 0.1136, 0.6367, 0.6888], ["C", "2i", 0.1708, 0.2378, 0.0137], ["C", "2i", 0.2393, 0.5149, 0.5122], ["C", "2i", 0.256, 0.393, 0.9429], ["C", "2i", 0.288, 0.4739, 0.376], ["C", "2i", 0.3166, 0.3949, 0.664], ["C", "2i", 0.418, 0.307, 0.3992], ["C", "2i", 0.4482, 0.229, 0.687], ["C", "2i", 0.503, 0.8119, 0.4488], ["O", "2i", 0.077, 0.2166, 0.9156], ["O", "2i", 0.198, 0.147, 0.1584], ["Br", "2i", 0.2776, 0.833, 0.916]], "relaxed_in": "r²SCAN+rVV10", "starting_structure": "a measured one from the Crystallography Open Database"}, "values": {"sites": {"N1": {"Vzz_1e21_V_per_m2": -5.14, "asymmetry": 0.06, "isotope": "14N", "quadrupole_coupling_size_MHz": 2.54, "highest_NQR_line_MHz": 1.95}, "N2": {"Vzz_1e21_V_per_m2": -5.51, "asymmetry": 0.04, "isotope": "14N", "quadrupole_coupling_size_MHz": 2.72, "highest_NQR_line_MHz": 2.07}, "H1": {"Vzz_1e21_V_per_m2": 2.54, "asymmetry": 0.14, "isotope": "2H", "quadrupole_coupling_size_MHz": 0.176, "highest_NQR_line_MHz": 0.138}, "H2": {"Vzz_1e21_V_per_m2": 2.67, "asymmetry": 0.08, "isotope": "2H", "quadrupole_coupling_size_MHz": 0.185, "highest_NQR_line_MHz": 0.142}, "H3": {"Vzz_1e21_V_per_m2": 2.8, "asymmetry": 0.09, "isotope": "2H", "quadrupole_coupling_size_MHz": 0.193, "highest_NQR_line_MHz": 0.149}, "H4": {"Vzz_1e21_V_per_m2": 2.57, "asymmetry": 0.07, "isotope": "2H", "quadrupole_coupling_size_MHz": 0.178, "highest_NQR_line_MHz": 0.136}, "H5": {"Vzz_1e21_V_per_m2": 2.65, "asymmetry": 0.1, "isotope": "2H", "quadrupole_coupling_size_MHz": 0.183, "highest_NQR_line_MHz": 0.142}, "H6": {"Vzz_1e21_V_per_m2": 2.79, "asymmetry": 0.08, "isotope": "2H", "quadrupole_coupling_size_MHz": 0.193, "highest_NQR_line_MHz": 0.148}, "H7": {"Vzz_1e21_V_per_m2": 2.54, "asymmetry": 0.08, "isotope": "2H", "quadrupole_coupling_size_MHz": 0.175, "highest_NQR_line_MHz": 0.135}, "H8": {"Vzz_1e21_V_per_m2": 2.88, "asymmetry": 0.04, "isotope": "2H", "quadrupole_coupling_size_MHz": 0.199, "highest_NQR_line_MHz": 0.151}, "H9": {"Vzz_1e21_V_per_m2": 2.81, "asymmetry": 0.07, "isotope": "2H", "quadrupole_coupling_size_MHz": 0.194, "highest_NQR_line_MHz": 0.149}, "H10": {"Vzz_1e21_V_per_m2": 2.84, "asymmetry": 0.07, "isotope": "2H", "quadrupole_coupling_size_MHz": 0.196, "highest_NQR_line_MHz": 0.15}, "Cu": {"Vzz_1e21_V_per_m2": -5.52, "asymmetry": 0.22, "Vzz_axis": "at 87° to its shortest bond (to O)", "isotope": "63Cu", "quadrupole_coupling_size_MHz": 29.3, "highest_NQR_line_MHz": 14.8}, "C1": {"Vzz_1e21_V_per_m2": 4.14, "asymmetry": 0.11}, "C2": {"Vzz_1e21_V_per_m2": -2.58, "asymmetry": 0.35}, "C3": {"Vzz_1e21_V_per_m2": 3.46, "asymmetry": 0.35}, "C4": {"Vzz_1e21_V_per_m2": -2.61, "asymmetry": 0.4}, "C5": {"Vzz_1e21_V_per_m2": 3.9, "asymmetry": 0.26}, "C6": {"Vzz_1e21_V_per_m2": 2.41, "asymmetry": 0.42}, "C7": {"Vzz_1e21_V_per_m2": -2.62, "asymmetry": 0.4}, "C8": {"Vzz_1e21_V_per_m2": 3.02, "asymmetry": 0.13}, "C9": {"Vzz_1e21_V_per_m2": 2.68, "asymmetry": 0.41}, "C10": {"Vzz_1e21_V_per_m2": 2.85, "asymmetry": 0.03}, "O1": {"Vzz_1e21_V_per_m2": 9.98, "asymmetry": 0.67, "isotope": "17O", "quadrupole_coupling_size_MHz": 6.18, "highest_NQR_line_MHz": 1.72}, "O2": {"Vzz_1e21_V_per_m2": -13.4, "asymmetry": 0.34, "isotope": "17O", "quadrupole_coupling_size_MHz": 8.28, "highest_NQR_line_MHz": 2.43}, "Br": {"Vzz_1e21_V_per_m2": 25.7, "asymmetry": 0.31, "isotope": "79Br", "quadrupole_coupling_size_MHz": 192, "highest_NQR_line_MHz": 97.5}}}, "ground_state": {"method": "r²SCAN+rVV10", "program": "dft", "energy_above_hull_meV_per_atom": 206, "magnetic_order": "antiferromagnetic"}, "notes_on_the_results": {"notes": ["By Löwdin's projections, Cu's d orbitals hold 9.40 electrons, and dxy + dx²−y² − (dxz + dyz)/2 − dz² is −0.50, with z along the axis of Vzz. These counts move charge from anions to cations, so they compare only between sites with like neighbours, and to about 0.03 electron. A positive imbalance makes Vzz more positive, but uneven p orbitals, which aren't counted, often outweigh it.", "The remaining notes are on the crystal's structure and ground state.", "Its volume ends 5% smaller than in the measured structure from which it began. The calculation leaves out thermal and zero-point expansion.", "The spins lie 7.7 Å or more apart and hardly couple, so they would be paramagnetic at all but the lowest temperatures."]}, "run_times": {"this_property": ["r²SCAN+rVV10 single point with electric field gradients (102 atoms, 48 k-points, spin-polarised): 99 s on 16 vCPUs (AMD EPYC).", "r²SCAN+rVV10 single point (102 atoms, 48 k-points, spin-polarised): 2.3 min on 16 vCPUs (AMD EPYC).", "Together these used 64 vCPU-minutes."]}}